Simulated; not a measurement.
{"formula": "Cs3BiSe3", "space_group": "P2_13", "property": "orbital make-up of the electronic states", "method": {"name": "r²SCAN+rVV10, with Löwdin's projections of the states", "program": "our DFT code", "known_error": "In our tests on 61 crystals, our DFT code and VASP agreed within 0.05 eV on a centre and 1 point on a share nine times in ten, but another choice of orbitals often changes a share by 10 to 60% of itself, and typically moves a centre by 0.1 eV, or by 0.3 for an early metal's d and 0.7 for a metal's p."}, "notes": ["Our DFT code projects the states on free atoms' orbitals, made orthogonal by Löwdin's method, and our own script averages over energy, so counts and shares are approximate.", "A shell's centre is the mean energy of the middle 80% of its filled states, over all its element's atoms, and its marks are the means around their 10% and 90% points. Its count includes its share of the bonds, so a formally empty shell has one too.", "Energies are from the valence-band top, and states are counted down to −17 eV. A shell may have gaps between its marks, so its centre is a mean and needn't be a level. Weight in a distant band can pull a mark far out, and the centre too.", "The shares of the highest filled and the lowest empty state are means over any states that are degenerate with them. Those within 0.3 eV can differ, since a flatter band nearby can outweigh that state.", "The rest of the states lies in shells that aren't named, such as most elements' outer s, or in no orbital, as between the atoms. Most metals' empty p shells aren't projected on, so their neighbours' counts and shares take in part of that weight.", "The empty d shell of Cs isn't projected on, so the other atoms' shares take in part of that weight.", "These states are calculated without spin–orbit coupling, which would split Bi 6p, Cs 5p and Se 4p.", "The remaining notes are on the crystal's structure and ground state.", "Without spin–orbit coupling, the gap in r²SCAN+rVV10 of a compound of Pb, Bi or Po can be far wider than the real one, as it is in PbTe and Bi₂Te₃.", "With spin–orbit coupling a gap in r²SCAN+rVV10 is usually too narrow, so it needn't be nearer the real one than the gap without."], "caution": "The crystal's structure or ground state is in some doubt; see the notes after the results.", "values": {"filled_shells": {"Cs 5p": {"electrons_per_atom": 6.0, "centre_eV": -7.83, "lower_mark_eV": -8.2, "upper_mark_eV": -7.4}, "Bi 6s": {"electrons_per_atom": 1.8, "centre_eV": -10.09, "lower_mark_eV": -12.6, "upper_mark_eV": -5.9}, "Bi 6p": {"electrons_per_atom": 2.6, "centre_eV": null, "lower_mark_eV": null, "upper_mark_eV": -1.4}, "Se 4p": {"electrons_per_atom": 5.0, "centre_eV": -0.79, "lower_mark_eV": -2.8, "upper_mark_eV": -0.1}}, "shares_within_0.3_eV_of_the_valence_band_top_percent": {"Se 4p": 92, "Bi 6p": 2, "Bi 6s": 1, "the rest": 5}, "shares_within_0.3_eV_of_the_conduction_band_bottom_percent": {"Bi 6p": 41, "Se 4p": 35, "Bi 6s": 5, "the rest": 20}, "shares_of_the_highest_filled_state_percent": {"Se 4p": 88, "Bi 6p": 4, "Bi 6s": 3, "the rest": 4}, "shares_of_the_lowest_empty_state_percent": {"Bi 6p": 41, "Se 4p": 36, "Bi 6s": 5, "the rest": 18}}, "structure": {"cell": {"a": 10.538}, "sites": [["Cs", "4a", 0.0674, 0.0674, 0.0674], ["Cs", "4a", 0.3126, 0.3126, 0.3126], ["Cs", "4a", 0.8239, 0.8239, 0.8239], ["Bi", "4a", 0.5322, 0.5322, 0.5322], ["Se", "12b", 0.0028, 0.2077, 0.3915]], "relaxed_in": "r²SCAN+rVV10", "starting_structure": "a calculated one from the Materials Project"}, "ground_state": {"method": "r²SCAN+rVV10", "program": "our DFT code", "energy_above_hull_meV_per_atom": 0, "magnetic_order": "none"}, "notes_on_the_results": {"notes": ["Part of Bi 6p lies far down, among the s bands, which pull its lower mark down to −8.9 eV, and can pull its centre too, which comes out at −2.60 eV, so neither is given as a value.", "The highest energy at which Cs 5p holds most of the states is −7.32 eV, and the next band begins 4.75 eV above that.", "The remaining notes are on the crystal's structure and ground state.", "The ground state's band edges weren't searched for again with spin–orbit coupling, so its gap with that may be too wide."]}, "run_times": {"this_property": ["Our DFT code, r²SCAN+rVV10 single point with density of states (28 atoms, 3×3×3 k-mesh, 6×6×6 k-mesh for the density of states): 2.8 min on 16 vCPUs (AMD EPYC)."]}}